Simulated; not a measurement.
{"formula": "LaRhPt", "space_group": "Imma", "property": "optical response and colour of a metal", "method": {"name": "r²SCAN", "program": "dft", "known_error": "In our tests on 21 metals, its reflectance near 633 nm missed the measured one by 4 percentage points in the median, but by 19 to 28 in copper, TiN and AuAl₂, and in an earlier test by 38 in VN."}, "notes": ["The spectrum is that of independent particles, without local fields or spin–orbit coupling. The free electrons' damping isn't calculated, but taken as 0.1 eV. The transitions between bands are smeared by 0.1 eV, and their lifetimes, which would smooth peaks and dips, are left out.", "A reflectance is a flat surface's at normal incidence, and the colour is that of its mirror reflection in daylight. They and ε are means over polarisations. The film is free-standing and has that mean ε, and the sunlight is AM1.5G. The sphere is far smaller than the wavelength, and a value for a range is a mean over photon energy.", "r²SCAN misplaces the f levels of La, so the transitions from or to them are unreliable.", "The lowest plasmon is taken as the first energy at which ε₁ rises through zero with an ε₂ under 2, or under 5 if that zero is sharp. The strongest peak of energy loss can lie far higher. Over 8 eV ε₁ often grazes zero, so the plasmon can be many eV wide, and another zero could have counted. Its energy hasn't been tested against measurement."], "structure": {"cell": {"a": 5.432, "b": 5.499, "c": 7.738}, "sites": [["La", "4e", 0, 0.25, 0.6259], ["Rh", "4a", 0, 0, 0], ["Pt", "4c", 0.25, 0.25, 0.25]], "relaxed_in": "r²SCAN", "starting_structure": "a calculated one from the Open Quantum Materials Database"}, "values": {"unscreened_plasma_energy_of_free_electrons_eV": 3.83, "least_unscreened_plasma_energy_over_polarisations_eV": 3.72, "polarisation_of_plasmon_and_onset": "none, as they are those of the mean ε", "lowest_plasmon_eV": 10.61, "interband_onset_eV": null, "reflectance_percent": {"450 nm": 51, "550 nm": 56, "633 nm": 63, "650 nm": 65}, "permittivity_at_633_nm": {"ε1": -7.3, "ε2": 25}, "interband_ε2": {"0.5 eV": 36, "0.75 eV": 31, "1 eV": 33, "1.25 eV": 38, "1.5 eV": 46, "2 eV": 23, "3 eV": 18, "5 eV": 8.6}, "plasmonic_quality_−ε1/ε2_at_633_nm": 0.3, "colour_CIELAB": {"L*": 80, "a*": 4, "b*": 5, "C*": 7}, "sunlight_absorbed_by_an_opaque_piece_percent": 40, "daylight_through_a_10_nm_film_percent": 22, "width_of_hyperbolic_range_eV": 0.0, "absorption_of_a_small_sphere_in_water_um2_per_um3": {"400 to 700 nm": 13, "700 to 1350 nm": 3.1}, "mean_interband_ε2_from_800_to_2500_nm": 36}, "ground_state": {"method": "r²SCAN", "program": "dft", "energy_above_hull_meV_per_atom": 0, "magnetic_order": "none"}, "notes_on_the_results": {"notes": ["The free electrons' plasma energy is 3.83 eV (3.9 along a, 3.8 along b and 3.7 along c). The mean ε₁ first rises through zero at 0.68 eV, but with an ε₂ of 35 that is too damped to count as a plasmon. The lowest zero that is sharp, or has little loss, is the plasmon at 10.61 eV.", "Up to 8 eV, the mean ε₂ of the transitions between bands has a local peak of 46 at 1.5 eV. It is already over 1 at 0.3 eV, the lowest energy that is looked at, so no onset is given. A clear window, in which it stays under 1 just above the plasmon, is looked for only where the plasmon lies under 5 eV.", "At 633 nm, depending on the polarisation, it reflects 61% along a, 63% along b and 66% along c, a contrast of 5 points.", "The absorption of a small sphere of it in water has no strong, clear peak between 0.5 and 5 eV, but rises to 62 μm² per μm³ by 5 eV. The sphere's plasmon needs ε₁ near −3.5 and a small ε₂.", "From 2.83 eV to 3.30 eV, ε₁ is negative for one polarisation and positive for another, and that is the widest of several such stretches. But to count as hyperbolic it has to be larger in size than ε₂ in both, and no such range is 0.05 eV wide. Within that stretch it comes nearest at 3.16 eV, where ε is −2.8 + 20i along a, −0.42 + 15i along b and 0.87 + 17i along c."]}, "run_times": {"this_property": ["r²SCAN single point with independent-particle optics (6 atoms, 8×8×8 k-mesh, 78 empty bands, k·p interpolation between the k-points): 10 min on 4 vCPUs (AMD EPYC)."]}}